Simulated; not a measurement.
{"formula": "Y3AlSe6", "space_group": "Cmc2_1", "property": "effective masses", "method": {"name": "r²SCAN+rVV10 without spin–orbit coupling or phonons, as the bare bands' conductivity masses, averaged over each edge's carriers at 300 K", "program": "The DFT code and BoltzTraP2 26.3.1", "known_error": "In our tests against HSE06 with spin–orbit coupling, r²SCAN's mean masses were 8% off for the electrons of 12 semiconductors and 13% off for the holes of nine, which were mostly too light."}, "notes": ["A carrier's mass is the harmonic mean over directions.", "The distance to the next band is the least at one k-point, among the states within 0.1 eV of the edge.", "Coordinates of k are in the reciprocal axes of the conventional cell.", "The remaining notes are on the crystal's structure and ground state.", "The gap in r²SCAN+rVV10 is typically 20 to 30% too narrow, by our tests."], "values": {"electron_mass_mₑ": 0.67, "electron_masses_by_direction_mₑ": {"along a": 0.29, "along b": 1.4, "along c": 2.6}, "electron_density_of_states_mass_mₑ": 1.1, "effective_density_of_conduction_states_at_300_K_per_cm3": 2.7e+19, "conduction_bottom_at": "zone-boundary point k = (0, 1, 0)", "distance_to_the_next_conduction_band_eV": 0.45, "hole_mass_mₑ": 0.78, "hole_masses_by_direction_mₑ": {"along a": 0.35, "along c": 1.1, "along b": 15}, "hole_density_of_states_mass_mₑ": 2.0, "effective_density_of_valence_states_at_300_K_per_cm3": 7.2e+19, "valence_top_at": "Γ", "distance_to_the_next_valence_band_eV": 0.05}, "structure": {"cell": {"a": 11.152, "b": 13.795, "c": 6.698}, "sites": [["Y", "4a", 0, 0.0969, 0], ["Y", "8b", 0.183, 0.4014, 0.0986], ["Al", "4a", 0, 0.2973, 0.6368], ["Se", "4a", 0, 0.2813, 0.2836], ["Se", "4a", 0, 0.4585, 0.7785], ["Se", "8b", 0.1633, 0.0344, 0.2978], ["Se", "8b", 0.1668, 0.2321, 0.813]], "relaxed_in": "r²SCAN+rVV10", "starting_structure": "a calculated one from the Alexandria database"}, "ground_state": {"method": "r²SCAN+rVV10", "program": "dft", "energy_above_hull_meV_per_atom": 2, "magnetic_order": "none"}, "notes_on_the_results": {"notes": ["The valence band comes within 0.02 eV of its top at the zone-boundary point k = (0, 1, 0) too."]}, "run_times": {"this_property": ["r²SCAN+rVV10 single point with band energies, 6 runs (20 atoms, 16 k-points): from 17 s (bands at 24 k-points) to 1.8 min (bands at 320 k-points) on 16 vCPUs (AMD EPYC), summing to 8.3 min.", "BoltzTraP2, band interpolation and Boltzmann transport (20 atoms, 8 bands, 640 irreducible k-points): 14 s on 4 vCPUs (AMD EPYC).", "Together these used 2.2 vCPU-hours."]}}